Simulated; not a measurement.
{"formula": "Mg6RhAu3", "space_group": "P2_1/m", "property": "relaxed structure and formation energy", "method": {"name": "r²SCAN", "program": "dft", "known_error": "On alloys and other crystals with few anions or none in our tests, it missed measured formation enthalpies by 0.05 eV per atom and volumes by 1.5% on average. Its competing phases and elements may have used any of our builds. Put on one zero, their energies agreed within 0.13 meV per atom in nine of ten, but about one magnetic run in fifty ended in another state."}, "notes": ["A learned potential took the relaxation's first steps, and DFT finished it. No distortion of lower symmetry was looked for, except any that an order of spins or orbitals brings, so the crystal may be unstable against one.", "The values with spin–orbit coupling rest on a further run, with no atom moved. All the others leave it out.", "The hull is built from a list of measured and predicted phases of these elements, in the same method. Most of those were relaxed by a learned potential and then loosely by DFT, which in a few left the potential's cell as it was.", "In our tests the cohesive energies of 22 transition metals missed by 0.4 eV per atom on average, and a compound carries its elements' errors in proportion.", "The states at the Fermi level are averaged over about 0.1 eV.", "A label such as Mg1 counts that element's sites, in the structure's order.", "The formation energy is relative to hcp Mg, fcc Rh and fcc Au.", "Our list of phases has no other structure of this formula, so none was compared."], "values": {"formation_energy_eV_per_atom": -0.506, "energy_above_hull_meV_per_atom": 37, "cohesive_energy_eV_per_atom": 3.1, "band_gap_eV": 0.0, "states_at_fermi_level_per_eV_per_atom": 0.28, "unenhanced_sommerfeld_coefficient_mJ_per_K2_per_mol_of_atoms": 0.65, "density_g_per_cm3": 7.98, "volume_Å3_per_atom": 17.47, "magnetic_order": "none", "formation_energy_with_spin_orbit_eV_per_atom": -0.514, "band_gap_with_spin_orbit_eV": 0.0, "states_at_fermi_level_with_spin_orbit_per_eV_per_atom": 0.28, "dimensions_of_bonding": 3, "is_polar": false, "nearest_neighbours_Å": {"Mg–Rh": 2.66, "Mg–Au": 2.69, "Mg–Mg": 2.89}, "neighbours": {"Mg1": "7 Au at 2.78 to 2.93 Å and 5 Mg at 3.03 to 3.18 Å [anticuboctahedron]", "Mg2": "4 Au (1 at 2.73, 2 at 2.94 and 1 at 2.98 Å), 3 Rh (1 at 2.75 and 2 at 2.78 Å) and 7 Mg at 2.94 to 3.21 Å", "Mg3": "8 Mg at 2.89 to 3.03 Å, 4 Au (2 at 3.05, 1 at 3.09 and 1 at 3.15 Å) and 2 Rh at 3.32 Å", "Mg4": "1 Rh at 2.66 Å, 4 Au (1 at 2.69, 2 at 2.81 and 1 at 2.86 Å) and 6 Mg at 2.89 to 3.26 Å", "Mg5": "3 Rh at 2.75 Å, 4 Au (1 at 2.75, 2 at 2.87 and 1 at 3.36 Å) and 7 Mg at 2.97 to 3.26 Å", "Mg6": "1 Rh at 2.68 Å, 5 Au at 2.72 to 2.85 Å and 5 Mg (2 at 2.90, 1 at 3.19 and 2 at 3.21 Å)", "Rh": "10 Mg (8 at 2.66 to 2.78 and 2 at 3.32 Å) and 2 Au at 3.13 and 3.32 Å", "Au1": "8 Mg at 2.69 to 2.90 Å, 1 Rh at 3.13 Å and 3 Au (2 at 3.14 and 1 at 3.15 Å) [distorted anticuboctahedron]", "Au2": "11 Mg at 2.81 to 3.36 Å and 1 Au at 3.15 Å", "Au3": "9 Mg at 2.72 to 3.09 Å and 2 Au at 3.14 Å"}, "shortest_distances_of_other_pairs_Å": {"Rh–Rh": 3.41}, "lowest_mixture_of_other_formulas": [{"formula": "Mg5Au3", "space_group": "I4/mcm", "share_of_atoms": 0.4, "formation_energy_eV_per_atom": -0.542, "structure_is_from": "Alexandria"}, {"formula": "Mg3Rh2Au", "space_group": "Cmmm", "share_of_atoms": 0.3, "formation_energy_eV_per_atom": -0.576, "structure_is_from": "Alexandria"}, {"formula": "Mg2Au", "space_group": "Pnma", "share_of_atoms": 0.3, "formation_energy_eV_per_atom": -0.512}], "energy_above_that_mixture_meV_per_atom": 37}, "structure": {"cell": {"a": 7.876, "b": 4.648, "c": 10.055, "beta": 108.31}, "sites": [["Mg", "2e", 0.0297, 0.25, 0.4104], ["Mg", "2e", 0.2666, 0.25, 0.0005], ["Mg", "2e", 0.3518, 0.25, 0.3065], ["Mg", "2e", 0.4207, 0.25, 0.614], ["Mg", "2e", 0.6462, 0.25, 0.1803], ["Mg", "2e", 0.8514, 0.25, 0.8265], ["Rh", "2e", 0.5467, 0.25, 0.8924], ["Au", "2e", 0.141, 0.25, 0.7143], ["Au", "2e", 0.7353, 0.25, 0.5302], ["Au", "2e", 0.9596, 0.25, 0.1143]], "relaxed_in": "r²SCAN", "before_relaxation": {"source": "a calculated one from the Alexandria database", "space_group": "P2_1/m", "cell": {"a": 7.974, "b": 4.68, "c": 10.144, "beta": 108.24}, "sites": [["Mg", "2e", 0.0309, 0.25, 0.4104], ["Mg", "2e", 0.2675, 0.25, 0], ["Mg", "2e", 0.3536, 0.25, 0.3056], ["Mg", "2e", 0.4204, 0.25, 0.6145], ["Mg", "2e", 0.6457, 0.25, 0.1791], ["Mg", "2e", 0.8504, 0.25, 0.826], ["Rh", "2e", 0.5475, 0.25, 0.8916], ["Au", "2e", 0.1401, 0.25, 0.7128], ["Au", "2e", 0.7316, 0.25, 0.5294], ["Au", "2e", 0.9608, 0.25, 0.1138]]}}, "notes_on_the_results": {"notes": ["No lower state came from starting with parallel or opposed spins."]}, "run_times": {"relaxation_and_ground_state": ["The learned potential PET-MAD, first guess at the structure, which DFT may not use (20 atoms): 17 s on 4 vCPUs (AMD EPYC).", "r²SCAN single point (20 atoms, 32 k-points, spin-polarised): 61 s on 4 vCPUs (Intel Xeon).", "r²SCAN single point, 12 runs: from 8 s (20 atoms, 96 k-points, light settings) to 84 s (40 atoms, 48 k-points, spin-polarised, light settings) on 16 vCPUs (Intel Xeon), summing to 6.8 min.", "r²SCAN relaxation, 2 runs (20 atoms): 31 s (270 k-points, 4 steps) and 50 s (120 k-points, 5 steps) on 16 vCPUs (Intel Xeon).", "r²SCAN single point with band energies (20 atoms, 140 k-points, bands at 208 k-points): 57 s on 16 vCPUs (Intel Xeon).", "r²SCAN single point with density of states (20 atoms, 48 k-points, 384-point k-mesh for the density of states): 13 s on 16 vCPUs (AMD EPYC).", "r²SCAN+SOC single point with density of states (20 atoms, 48 k-points, 384-point k-mesh for the density of states): 47 s on 16 vCPUs (AMD EPYC).", "Together these used 2.8 vCPU-hours."]}}